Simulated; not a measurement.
{"formula": "Sc3Zr3CuTe2", "space_group": "P-62m", "property": "electric field gradients and quadrupole couplings", "method": {"name": "r²SCAN", "program": "dft", "known_error": "In our tests on 74 crystals, 83 quadrupole couplings of various elements lay typically 10% from the measured ones, and within 25% four times in five, though small ones can be far off."}, "notes": ["The gradients are for atoms at rest. Vzz is the tensor's principal value of largest size. A coupling is the size of eQVzz/h, for the isotope's tabulated quadrupole moment Q (Stone, IAEA, INDC(NDS)-0833, 2021).", "Spin–orbit coupling is left out, which can move the gradients at and beside Te. In our tests it moved some heavy elements' by next to nothing, and Bi's in Bi₂Se₃ by over half."], "caution": "Some of these results are doubtful; see the notes after them.", "values": {"sites": {"Sc": {"Vzz_1e21_V_per_m2": -2.17, "asymmetry": 0.06, "isotope": "45Sc", "quadrupole_coupling_size_MHz": 11.5, "highest_NQR_line_MHz": 2.47}, "Zr": {"Vzz_1e21_V_per_m2": -5.85, "asymmetry": 0.69, "isotope": "91Zr", "quadrupole_coupling_size_MHz": 24.9, "highest_NQR_line_MHz": 6.93}, "Cu": {"Vzz_1e21_V_per_m2": 6.51, "asymmetry": 0.0, "Vzz_axis": "along c", "isotope": "63Cu", "quadrupole_coupling_size_MHz": 34.7, "highest_NQR_line_MHz": 17.3}, "Te": {"Vzz_1e21_V_per_m2": -8.07, "asymmetry": 0.0}}}, "structure": {"cell": {"a": 7.761, "c": 3.677}, "sites": [["Sc", "3f", 0.2432, 0, 0], ["Zr", "3g", 0.5953, 0, 0.5], ["Cu", "1b", 0, 0, 0.5], ["Te", "2c", "1/3", "2/3", 0]], "relaxed_in": "r²SCAN", "starting_structure": "a calculated one from the Open Quantum Materials Database"}, "ground_state": {"method": "r²SCAN", "program": "dft", "energy_above_hull_meV_per_atom": 44, "magnetic_order": "none"}, "notes_on_the_results": {"notes": ["By Löwdin's projections, Cu's d orbitals hold 9.62 electrons, and dxy + dx²−y² − (dxz + dyz)/2 − dz² is +0.04, with z along the axis of Vzz. These counts move charge from anions to cations, so they compare only between sites with like neighbours, and to about 0.03 electron. A positive imbalance makes Vzz more positive, but uneven p orbitals, which aren't counted, often outweigh it.", "At Sc, Zr and Te, a coarser mesh of k-points may change the gradient by up to a quarter, or by 0.04 × 10²¹ V/m² where it is small."]}, "run_times": {"this_property": ["r²SCAN single point with electric field gradients (9 atoms, 2,662 k-points): 19 s on 16 vCPUs (AMD EPYC).", "r²SCAN single point with electric field gradients (9 atoms, 1,088 k-points): 46 s on 4 vCPUs (Intel Xeon).", "r²SCAN single point (9 atoms, 686 k-points): 48 s on 4 vCPUs (Intel Xeon).", "Together these used 11 vCPU-minutes."]}}